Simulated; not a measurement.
{"formula": "Sc2CrCo5B2", "space_group": "P4/mbm", "property": "relaxed structure and formation energy", "method": {"name": "r²SCAN", "program": "dft", "known_error": "On magnetic metals in our tests, it missed measured formation enthalpies by 0.08 eV per atom and volumes by 2% on average. Its competing phases and elements may have used any of our builds. Put on one zero, their energies agreed within 0.13 meV per atom in nine of ten, but about one magnetic run in fifty ended in another state."}, "notes": ["A learned potential took the relaxation's first steps, and DFT finished it. No distortion of lower symmetry was looked for, except any that an order of spins or orbitals brings, so the crystal may be unstable against one.", "The hull is built from a list of measured and predicted phases of these elements, in the same method. Most of those were relaxed by a learned potential and then loosely by DFT, which in a few left the potential's cell as it was.", "In our tests the cohesive energies of 22 transition metals missed by 0.4 eV per atom on average, and a compound carries its elements' errors in proportion.", "The states at the Fermi level are averaged over about 0.1 eV.", "A label such as Co1 counts that element's sites, in the structure's order.", "Our list of phases has no other structure of this formula, so none was compared.", "r²SCAN puts the magnetic metals Cr, Fe and Co too low in energy beside many of their compounds, so one that has been made can seem unstable, most of all where that element is among its competing phases. In our tests, the formation energies of CoSb, Co₂P, Zr₂Co, HfCo₂, FeGe, FeSi and Cr₃Si lay about 0.1 to 0.2 eV per atom above measured ones, but those of Pt's alloys with Cr or Fe (CrPt₃, FePt, FePt₃ and Fe₃Pt) lay about as far below.", "r²SCAN can give a metal moments that are too large, or that the real one lacks, and can choose the wrong order."], "values": {"formation_energy_eV_per_atom": -0.333, "energy_above_hull_meV_per_atom": 31, "cohesive_energy_eV_per_atom": 5.09, "band_gap_eV": 0.0, "states_at_fermi_level_per_eV_per_atom": 0.28, "unenhanced_sommerfeld_coefficient_mJ_per_K2_per_mol_of_atoms": 0.66, "density_g_per_cm3": 6.82, "volume_Å3_per_atom": 11.15, "magnetic_order": "ferrimagnetic", "kind_of_order_is_decided_in_this_method": true, "net_moment_μB_per_formula_unit": 0.57, "dimensions_of_bonding": 3, "is_polar": false, "nearest_neighbours_Å": {"Co–B": 2.06, "Cr–Co": 2.5, "Sc–B": 2.5}, "neighbours": {"Sc": "3 B (1 at 2.50 and 2 at 2.63 Å), 10 Co (2 at 2.63, 4 at 2.70 and 4 at 2.73 Å), 2 Sc at 2.94 Å and 2 Cr at 3.21 Å", "Cr": "8 Co at 2.50 Å, 2 Cr at 2.94 Å and 4 Sc at 3.21 Å", "Co1": "4 B at 2.08 Å, 4 Co at 2.49 Å and 4 Sc at 2.63 Å", "Co2": "2 B at 2.06 Å (91° apart), 2 Co at 2.49 and 2.59 Å, 2 Cr at 2.50 Å and 4 Sc (2 at 2.70 and 2 at 2.73 Å)", "B": "6 Co (4 at 2.06 and 2 at 2.08 Å) and 3 Sc (1 at 2.50 and 2 at 2.63 Å)"}, "lowest_mixture_of_other_formulas": [{"formula": "ScCo2B2", "space_group": "I4/mmm", "share_of_atoms": 0.5, "formation_energy_eV_per_atom": -0.562, "structure_is_by_analogy": true}, {"formula": "ScCo2", "space_group": "Fd-3m", "share_of_atoms": 0.3, "formation_energy_eV_per_atom": -0.275, "structure_is_from": "the Materials Project"}, {"formula": "Co", "share_of_atoms": 0.1}, {"formula": "Cr", "share_of_atoms": 0.1}], "energy_above_that_mixture_meV_per_atom": 31}, "structure": {"cell": {"a": 8.716, "c": 2.937}, "sites": [["Sc", "4g", 0.1771, 0.6771, 0], ["Cr", "2a", 0, 0, 0], ["Co", "2c", 0, 0.5, 0.5], ["Co", "8j", 0.0675, 0.2226, 0.5], ["B", "4g", 0.3802, 0.8802, 0]], "relaxed_in": "r²SCAN", "before_relaxation": {"source": "a guess, made by putting other elements into a known structure and scaling its cell", "space_group": "P4/mbm", "cell": {"a": 8.662, "c": 2.889}, "sites": [["Sc", "4g", 0.1766, 0.6766, 0], ["Cr", "2a", 0, 0, 0], ["Co", "2c", 0, 0.5, 0.5], ["Co", "8j", 0.0711, 0.2161, 0.5], ["B", "4g", 0.377, 0.877, 0]]}}, "notes_on_the_results": {"notes": ["The formation energy is relative to hcp Sc (ferromagnetic in r²SCAN, unlike the real metal; the moments lower that metal by about 40 meV per Sc atom), antiferromagnetic bcc Cr, ferromagnetic fcc Co (lower in r²SCAN than its usual form) and α-rhombohedral B.", "Its electrons could fill whole bands, but these overlap the next by at least 0.78 eV."]}, "run_times": {"relaxation_and_ground_state": ["The learned potential PET-OMat, first guess at the structure, which DFT may not use (20 atoms): 14 s on 4 vCPUs (Intel Xeon).", "r²SCAN single point (20 atoms, 40 k-points, spin-polarised): 7.7 min on 4 vCPUs (Intel Xeon).", "r²SCAN single point, 9 runs (spin-polarised, light settings): from 28 s (20 atoms, 180 k-points) to 5.3 min (40 atoms, 128 k-points) on 16 vCPUs, summing to 27 min.", "r²SCAN relaxation, 4 runs (spin-polarised): from 29 s (20 atoms, 162 k-points, 5 steps) to 9.6 min (40 atoms, 90 k-points, 10 steps) on 16 vCPUs (Intel Xeon), summing to 12 min.", "r²SCAN single point (20 atoms, 224 k-points, light settings): 18 s on 4 vCPUs (Intel Xeon).", "r²SCAN single point, 20 runs (spin-polarised): from 8 s (20 atoms, 162 k-points, light settings) to 2.7 min (40 atoms, 128 k-points, light settings) on 16 vCPUs, summing to 13 min.", "r²SCAN single point with band energies (20 atoms, 384 k-points, bands at 136 k-points, spin-polarised): 2.2 min on 16 vCPUs (Intel Xeon).", "Together these used 15 vCPU-hours."]}}